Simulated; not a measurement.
{"formula": "BaAcMnS4", "space_group": "Cmcm", "property": "plasma frequency and Fermi velocity", "method": {"name": "r²SCAN", "program": "The DFT code and BoltzTraP2 26.3.1", "known_error": "In our tests on 28 metals, its plasma frequencies missed the measured ones by 13% in the median and were mostly too high, most of all in the magnets Fe and FeSn, at 1.7 and 2.6 times the measured."}, "notes": ["BoltzTraP2 interpolated the bands from 1845 irreducible k-points. The sums over the Fermi surface are at 300 K, without spin–orbit coupling. The plasma frequency is Drude's, unscreened. All electrons are taken to have one mean free path λ, which isn't calculated. Correlations that make electrons heavier are left out.", "These are the figures of the magnetic order that is given, and can change much with that order.", "The remaining notes are on the crystal's structure and ground state.", "Without a U, r²SCAN can turn an insulating sulfide or selenide with moments into a metal, as r²SCAN did GaV₄S₈ in our tests, though most such metals had no gap in HSE06 either.", "r²SCAN can give a metal moments that are too large, or that the real one lacks, and can choose the wrong order."], "values": {"plasma_frequency_eV": 1.58, "rms_fermi_velocity_1e5_m_per_s": 4.29, "resistivity_times_mean_free_path_1e-16_ohm_m2": 91.1, "lowest_plasma_frequency_eV": 0.88, "highest_plasma_frequency_eV": 1.85, "resistivity_times_mean_free_path_along_best_axis_1e-16_ohm_m2": 67.2, "resistivity_times_mean_free_path_along_worst_axis_1e-16_ohm_m2": 229, "spin_polarisation_of_current_percent": 100}, "structure": {"cell": {"a": 6.64, "b": 15.494, "c": 6.655}, "sites": [["Ba", "4c", 0, 0.1079, 0.25], ["Mn", "4c", 0, 0.7532, 0.25], ["Ac", "4c", 0, 0.384, 0.25], ["S", "4c", 0, 0.577, 0.25], ["S", "4c", 0, 0.9102, 0.25], ["S", "8d", 0.25, 0.25, 0]], "relaxed_in": "r²SCAN", "starting_structure": "a calculated one from the Alexandria database"}, "ground_state": {"method": "r²SCAN", "program": "dft", "energy_above_hull_meV_per_atom": 22, "magnetic_order": "ferromagnetic"}, "notes_on_the_results": {"notes": ["The plasma frequency is 1.85 eV along c, 1.81 along a and 0.88 along b, with a root mean square of 1.58.", "The resistivity times λ is 67.2 × 10⁻¹⁶ Ω m² along c, 73.0 along a and 229 along b, with a harmonic mean of 91.1.", "The mean plasma frequency is 1.58 eV for the majority spin and 0.00 eV for the minority spin, which add in squares. In these sums the two spins have 0.13 and 0.00 states per eV and atom. With one relaxation time, the current's spin polarisation is 100%, in favour of the majority spin."]}, "run_times": {"this_property": ["r²SCAN single point with band energies, 12 runs (14 atoms, 288 k-points, spin-polarised): from 76 s (bands at 42 k-points) to 4.0 min (bands at 615 k-points) on 16 vCPUs, summing to 32 min.", "BoltzTraP2, band interpolation and Boltzmann transport, 5 runs (14 atoms, 4 bands): from 2 s (42 irreducible k-points) to 23 s (1,845 irreducible k-points) on 4 vCPUs (AMD EPYC), summing to 33 s.", "Together these used 8.5 vCPU-hours."]}}